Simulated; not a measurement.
{"step": "Ni(CH2CHCH)(Cp)* → Ni(Cp)* + CH2CHCH*", "abbreviations": {"Cp": "cyclopentadienyl, C5H5"}, "face": "δ-Ni₂Si(100)", "about": "Part of a network of reactions for the thermal atomic layer deposition of Ni2Si on itself. The slab was cut from the crystal at rev-vdW-DF2's lattice (a = 5.016, b = 3.715, c = 7.040 Å), and is 6.9 Å thick, with its lowest 44% of atoms held and Ni outermost. In rev-vdW-DF2 it had the lowest surface energy, by only 1 to 3%, of 57 endings of 9 low-index faces that aren't polar, each in its smallest cell, at chemical potentials midway between those of the film's equilibria with its two neighbouring solids. In rev-vdW-DF2's tests of this slab with Cl, CO and an adatom, a finer k-mesh than the energies' moved an energy of adsorption by up to 0.007 eV (0.5%), a wider cell (where the site was the same) by 0.009 eV (0.7%), and more held layers by 0.07 eV (5.0%), where the percentages are of those energies' mean size. The film is taken to be this form of the crystal, though it may grow in another, or be amorphous.", "method": "Plane-wave PAW DFT in our DFT code. rev-vdW-DF2 made the structures and vibrations, from starts that learned potentials proposed, and r²SCAN+rVV10, optB88-vdW and RPBE are single points on those structures. optB88-vdW is close kin to rev-vdW-DF2, so their agreement shows little, and RPBE has no dispersion, so it binds large fragments too weakly. A star marks what is adsorbed. Each fragment is alone in its cell on a clean face, where a film that grows is crowded and rough. Energies are electronic, with no zero-point energy unless they say so. The slab is Ni48Si24, with its lowest 32 atoms held, in a cell of 1.05 nm² by 22.5 Å, with a dipole correction. Its k-mesh is 2×2 shifted for structures and 3×3 for energies, which are extrapolated from a Gaussian smearing of 0.2 eV. Each energy had a search for lower electronic states. rev-vdW-DF2's also tested for a magnet, and the other methods have spin only where it found one. Wavenumbers are with the slab held still, so by the reduced mass the stretch of a bond to one of its atoms is too low, by up to about half where that atom is much the lighter. Reactants and products are each at their lowest found, and apart, from runs that aren't among those timed here. Atoms count as bonded within 1.22 times the sum of their covalent radii plus 0.1 Å, and hollows of different stacking aren't told apart.", "search": "The learned potential PET-MAD began 32 scans, and refined the lowest, which it also tried at 24 other places. Another learned potential climbed from 32 copies of the lowest tops. DFT tried 4 of the lowest paths, and a lower one may exist. Moves between sites and conformers are taken to be faster than the step. One calculator jumped between all these structures, which is the likely cause of any warning on its trajectory's energy.", "known_errors": ["Against 15 barriers of small molecules on Ru, Rh, Ir and NiAl, derived from measurements (three are those of functionals that match molecular beams, one of them RPBE), the mean absolute error was 0.41 eV (46% of the mean size) in rev-vdW-DF2, 0.50 (55%) in r²SCAN+rVV10, 0.35 (39%) in optB88-vdW and 0.16 (18%) in RPBE. On average rev-vdW-DF2 put the 7 from the gas 0.56 eV (77%) too low, the 5 splittings on the surface 0.29 eV (31%) too low and the 3 recombinations 0.28 eV (22%) too high. In rev-vdW-DF2, 29 differences between them of over 0.2 eV (0.87 on average) were 58% off, and 86% had the right sign. So rev-vdW-DF2 missed our pass mark (0.2 eV and 25%, with differences under 50% off and 85% right in sign). RPBE met it. Trends between faces are barely tested. No measured case had a halogen, a precursor or a large ligand, or was on Mo or a silicide.", "In all 26 whole reactions that were checked against tabulated enthalpies (of metal halides, carbonyls and RuO₄), all four methods put the way from the gaseous precursor to the film too far uphill, by a mean 1.6 to 1.9 eV a molecule (47% to 57% of the mean size). Their spread doesn't show this error, and how it's shared among the steps is unknown.", "A random 162 steps were searched again on PET-MAD alone, about three times as hard and from another seed. In rev-vdW-DF2 its top was over 0.1 eV lower (about 14% of a typical barrier) in 24, and that much higher in 11. Only 10 of the lower ones were converged saddles that lead to the products, and those were at most 0.5 eV lower.", "As a test of the program alone, VASP made r²SCAN+rVV10 single points on the same structures for 1099 steps of smaller fragments without spin. Its barriers differed from our DFT code's by a mean 0.004 eV (0.6% of their mean size), and by at most 0.03."], "outcome": "The top is a saddle that was converged on DFT's forces, with a negative curvature along its mode. DFT relaxations from its two sides gave the structures before and after it. Those could stop at 0.05 eV/Å, so either may be a shelf and no true minimum.", "top_above_the_reactants_eV": {"rev-vdW-DF2": 0.38, "r²SCAN+rVV10": 0.4, "optB88-vdW": 0.37, "RPBE": 0.35, "range": "0.05 eV, 13% of their mean size (0.03 eV without RPBE)"}, "reaction_energy_eV": {"rev-vdW-DF2": 0.05, "r²SCAN+rVV10": 0.09, "optB88-vdW": -0.05, "RPBE": -0.13, "range": "0.22 eV, of values near zero (0.14 eV without RPBE)", "signs": "differ"}, "rates": {"about": "By transition-state theory, at kT/h over the highest in free energy of the top and the two sides, with no tunnelling, diffusion or count of equivalent paths. Where two fragments meet, a constant is per site, and is to be multiplied by both coverages. The adsorbate's atoms vibrate harmonically on a rigid slab, with imaginary modes and those under 50 cm⁻¹ raised to that, which understates the entropy of what is loosely bound.", "°C": [200, 300, 400], "forward": {"rev-vdW-DF2_zero_point_change_to_the_top_eV": -0.04, "rev-vdW-DF2_prefactor_over_the_top_at_300_°C_per_s": "1.1e+13", "log10_rate_constant_per_s": {"rev-vdW-DF2": [9.3, 10.0, 10.5], "r²SCAN+rVV10": [9.2, 9.9, 10.4], "optB88-vdW": [9.4, 10.1, 10.6], "RPBE": [9.7, 10.3, 10.8], "range": [0.5, 0.4, 0.4], "range_without_RPBE": [0.2, 0.2, 0.2]}}, "backward": {"rev-vdW-DF2_zero_point_change_to_the_top_eV": -0.07, "rev-vdW-DF2_prefactor_over_the_top_at_300_°C_per_s": "3.4e+12", "log10_rate_constant_per_s": {"rev-vdW-DF2": [9.8, 10.3, 10.6], "r²SCAN+rVV10": [10.0, 10.4, 10.8], "optB88-vdW": [8.7, 9.4, 9.9], "RPBE": [8.2, 9.0, 9.5], "range": [1.8, 1.4, 1.3], "range_without_RPBE": [1.3, 1.0, 0.9]}}}, "in_rev-vdW-DF2": {"apart": {"Ni(CH2CHCH)(Cp)*": "Ni to 4 Ni and 2 Si; C to 1 Ni (×5); C to 2 Ni; H to 1 Ni", "Ni(Cp)*": "Ni to 4 Ni and 2 Si; C to 1 Ni (×3)", "CH2CHCH*": "C to 1 Ni and 1 Si; C to 1 Ni (×2)"}, "along_the_path": {"before": {"eV_against_the_top_on_the_structures_mesh": -0.16, "parting_Ni1–C12_Å": 2.03, "bonded": "Ni to 4 Ni and 2 Si; C to 1 Ni (×5); C to 2 Ni; H to 1 Ni"}, "top": {"eV_against_the_top_on_the_structures_mesh": 0.0, "parting_Ni1–C12_Å": 2.66, "bonded": "Ni to 4 Ni and 2 Si; C to 1 Ni (×4); C to 2 Ni (×2); H to 1 Ni"}, "after": {"eV_against_the_top_on_the_structures_mesh": -0.07, "parting_Ni1–C12_Å": 3.37, "bonded": "Ni to 4 Ni and 2 Si; C to 1 Ni (×4); C to 2 Ni (×2); H to 1 Ni"}}, "at_the_top": {"bonds_to_the_slab_Å": {"Ni1–Si(s)": [2.31, 2.34], "Ni1–Ni(s)": [2.49, 2.53, 2.72, 2.73], "C4–Ni(s)": [2.14], "C6–Ni(s)": [2.16], "C8–Ni(s)": [2.07], "C12–Ni(s)": [1.9, 2.32], "C14–Ni(s)": [2.07], "C16–Ni(s)": [2.12, 2.16], "H17–Ni(s)": [1.72]}, "own_bonds_Å": {"Ni1–C2": 2.12, "C2–C4": 1.48, "C4–C6": 1.41, "C6–C8": 1.48, "Ni1–C10": 2.15, "C2–C10": 1.42, "C8–C10": 1.47, "C12–C14": 1.41, "C14–C16": 1.45, "C16–H17": 1.16}, "bader_charge_e": -0.8, "bader_charges_e": {"Ni1": 0.09, "C2": -0.13, "C4": -0.12, "C6": -0.11, "C8": -0.14, "C10": -0.11, "C12": -0.3, "C14": -0.1, "C16": -0.23}, "work_function_eV": {"clean": 4.95, "with_it": 4.11}, "d_band_centre_of_the_bonded_atoms_when_clean_eV": -1.52, "largest_move_of_a_slab_atom_Å": 0.55, "wavenumbers_cm-1": "112i 90 121 133 138 163 172 183 191 258 290 315 337 356 444 520 562 571 667 693 695 708 755 768 771 838 844 890 924 954 973 976 998 1026 1044 1144 1198 1215 1251 1260 1303 1332 1345 1374 1386 2329 2936 2979 2996 3051 3074 3085 3096 3102", "structure_Å": "Ni1 0.00 0.00 0.49; C2 1.22 0.09 2.22; H3 0.90 -0.84 2.68; C4 2.64 0.48 2.07; H5 3.46 -0.16 2.41; C6 2.70 1.88 1.92; H7 3.57 2.50 2.13; C8 1.33 2.43 1.90; H9 1.14 3.36 2.44; C10 0.45 1.28 2.16; H11 -0.56 1.40 2.55; C12 -2.46 -0.48 1.37; H13 -2.76 0.42 1.95; C14 -2.86 -1.67 2.01; H15 -3.47 -1.56 2.92; C16 -2.61 -3.04 1.60; H17 -1.48 -3.26 1.57; H18 -3.15 -3.78 2.20; Ni(s) -0.32 -0.38 -1.95; Ni(s) 1.37 1.38 -1.41; Si(s) -0.83 1.81 -0.68; Si(s) 1.92 -0.75 -0.62; Ni(s) -2.35 0.05 -0.45; Ni(s) 0.36 -2.44 -0.69; Ni(s) 3.38 0.92 0.11; Ni(s) 0.80 3.29 0.10; Ni(s) -3.82 -1.94 0.19; Ni(s) -1.60 -4.05 0.04"}}, "doubts": ["Some of these results are doubtful; see the notes after them."], "notes_on_the_results": {"doubts": ["Ni(CH2CHCH)(Cp)* has a ring that lies on the slab, and holds its Ni by only one carbon, so it's well on the way to splitting."]}, "run_times": ["a search for a fragment's poses with the learned potential PET-MAD (90 atoms): 1,126 s on 16 vCPUs (Intel Xeon).", "a search for a step's saddles with the learned potential PET-MAD (90 atoms): 908 s on 16 vCPUs (AMD EPYC).", "rev-vdW-DF2 search for a saddle and its ends in our DFT code, with the learned potential PET-MAD choosing the steps, 2 runs (90 atoms): 561 to 1,169 s each on 16 vCPUs (AMD EPYC, Intel Xeon).", "rev-vdW-DF2 relaxation of a slab in our DFT code (72 atoms): 23 s on 16 vCPUs (AMD EPYC).", "rev-vdW-DF2 single point on a slab in our DFT code, with a search for lower electronic states, 3 runs (72 to 90 atoms): 21 to 203 s each on 16 vCPUs (AMD EPYC).", "r²SCAN+rVV10 single point on a slab in our DFT code, with a search for lower electronic states, 2 runs (72 to 90 atoms): 89 to 398 s each on 16 vCPUs (AMD EPYC, Intel Xeon).", "optB88-vdW single point on a slab in our DFT code, with a search for lower electronic states, 2 runs (72 to 90 atoms): 32 to 119 s each on 16 vCPUs (AMD EPYC, Intel Xeon).", "RPBE single point on a slab in our DFT code, with a search for lower electronic states, 2 runs (72 to 90 atoms): 26 to 34 s each on 16 vCPUs (AMD EPYC).", "searches for saddles and their ends with a learned potential, and not DFT (90 atoms): 10 s on one shared H100.", "rev-vdW-DF2 force constants of an adsorbate by finite differences in our DFT code, 3 runs (90 atoms): 1,454 to 1,751 s each on 16 vCPUs (Intel Xeon)."]}